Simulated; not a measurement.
{"formula": "La4SiSeS2", "space_group": "P2/m", "property": "optical response and colour of a metal", "method": {"name": "r²SCAN+rVV10", "program": "dft", "known_error": "In our tests on 21 metals, its reflectance near 633 nm missed the measured one by 4 percentage points in the median, but by 19 to 28 in copper, TiN and AuAl₂, and in an earlier test by 38 in VN."}, "notes": ["The spectrum is that of independent particles, without local fields or spin–orbit coupling. The free electrons' damping isn't calculated, but taken as 0.1 eV. The transitions between bands are smeared by 0.1 eV, and their lifetimes, which would smooth peaks and dips, are left out.", "A reflectance is a flat surface's at normal incidence, and the colour is that of its mirror reflection in daylight. They and ε are means over polarisations. The film is free-standing and has that mean ε, and the sunlight is AM1.5G. The sphere is far smaller than the wavelength, and a value for a range is a mean over photon energy.", "r²SCAN+rVV10 misplaces the f levels of La, so the transitions from or to them are unreliable.", "The lowest plasmon is taken as the first energy at which ε₁ rises through zero with an ε₂ under 2, or under 5 if that zero is sharp. The strongest peak of energy loss can lie far higher. Over 8 eV ε₁ often grazes zero, so the plasmon can be many eV wide, and another zero could have counted. Its energy hasn't been tested against measurement."], "values": {"unscreened_plasma_energy_of_free_electrons_eV": 3.77, "least_unscreened_plasma_energy_over_polarisations_eV": 3.61, "polarisation_of_plasmon_and_onset": "none, as they are those of the mean ε", "lowest_plasmon_eV": 11.87, "interband_onset_eV": null, "reflectance_percent": {"450 nm": 25, "550 nm": 25, "633 nm": 30, "650 nm": 30}, "permittivity_at_633_nm": {"ε1": 2.2, "ε2": 6.4}, "interband_ε2": {"0.5 eV": 12, "0.75 eV": 5.5, "1 eV": 3.5, "1.25 eV": 3.8, "1.5 eV": 5.9, "2 eV": 6.1, "3 eV": 5.6, "5 eV": 6.1}, "colour_CIELAB": {"L*": 58, "a*": 4, "b*": 2, "C*": 5}, "sunlight_absorbed_by_an_opaque_piece_percent": 60, "daylight_through_a_10_nm_film_percent": 57, "width_of_hyperbolic_range_eV": 0.0, "absorption_of_a_small_sphere_in_water_um2_per_um3": {"400 to 700 nm": 19, "700 to 1350 nm": 17}, "mean_interband_ε2_from_800_to_2500_nm": 5.3}, "structure": {"cell": {"a": 7.338, "b": 4.266, "c": 7.409, "beta": 109.49}, "sites": [["La", "2m", 0.2555, 0, 0.759], ["La", "2n", 0.2522, 0.5, 0.2457], ["Si", "1a", 0, 0, 0], ["Se", "1f", 0, 0.5, 0.5], ["S", "1e", 0.5, 0.5, 0], ["S", "1g", 0.5, 0, 0.5]], "relaxed_in": "r²SCAN+rVV10", "starting_structure": "a calculated one from the Alexandria database"}, "ground_state": {"method": "r²SCAN+rVV10", "program": "dft", "energy_above_hull_meV_per_atom": 16, "magnetic_order": "none"}, "notes_on_the_results": {"notes": ["The free electrons' plasma energy is 3.77 eV (4.0 at 9° from a, 3.7 along b and 3.6 nearly perpendicular to the ab plane). The mean ε₁ first rises through zero at 1.30 eV, but with an ε₂ of 4.8 that is too damped to count as a plasmon. With such a loss a zero counts only if its width is under a fifth of its energy, and this one's width is 0.51 eV. The lowest zero that is sharp, or has little loss, is the plasmon at 11.87 eV.", "Up to 8 eV, the mean ε₂ of the transitions between bands has local peaks of 6.6 at 1.8 eV and 8.6 at 5.6 eV. It is already over 1 at 0.3 eV, the lowest energy that is looked at, so no onset is given. A clear window, in which it stays under 1 just above the plasmon, is looked for only where the plasmon lies under 5 eV.", "Between 0.5 and 5 eV, a small sphere of it in water absorbs with its most prominent peak at 1.15 eV, where its cross-section for each volume is 28 μm² per μm³ and ε is −2.8 + 3.2i for the polarisation that absorbs most. The sphere's plasmon needs ε₁ near −3.5 and a small ε₂.", "From 7.37 eV to 7.54 eV, ε₁ is negative for one polarisation and positive for another, and that is the widest of several such stretches. But to count as hyperbolic it has to be larger in size than ε₂ in both, and no such range is 0.05 eV wide. Within that stretch it comes nearest at 7.44 eV, where ε is −0.24 + 7.2i at 20° from c and 0.23 + 6.7i at 39° from a."]}, "run_times": {"this_property": ["r²SCAN+rVV10 single point with independent-particle optics (8 atoms, 250 k-points, 147 bands, k·p interpolation between the k-points): 36 s on 16 vCPUs (AMD EPYC)."]}}